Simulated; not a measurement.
{"formula": "SiAs", "space_group": "C2/m", "property": "point defect", "of": {"defect": "Sn on As's site", "site": ["As", "4i", 0.0383, 0, 0.322]}, "method": {"name": "r²SCAN+rVV10 supercell at one k-point, searched from several starting structures in PBEsol, corrected for its size, and set against HSE06's band edges", "program": "VASP 6.6.1, with our DFT code for the band edges and the permittivity, and pydefect 0.10.1 for the correction", "known_error": "Twenty-four acceptors' levels were 0.26 eV from measured ones on average, and mostly too deep; formation energies were 0.5 eV off for Schottky and Frenkel pairs, nearly all in halides, and a like calculation of neutral oxygen vacancies was 0.8 eV off."}, "notes": ["Charges from +1 to −1 were calculated, in a supercell of 48 atoms whose images lie 9.8 Å apart. There, at one mean-value k-point, away from Γ, VASP relaxed nine defect structures with PBEsol, and then, with r²SCAN+rVV10, the best at each charge that the defect held. A relaxation stops, often at its first step in the second functional, once it is predicted to gain under 4 meV more in the first or 8 meV in the second, and that gain is counted. One that runs out of steps may have up to 50 meV left. The size correction (after Kumagai and Oba) uses a static permittivity of 7.7 to 11.7 by axis. Of three sites it is on the one that is lowest at a charge of −1, by 0.04 and 0.11 eV in PBEsol. Its other charges were started only there, and on another site its levels may differ.", "Only the nearest neighbours are listed, so longer bonds may be left out.", "The remaining notes are on the crystal's structure and ground state.", "The gap in r²SCAN+rVV10 is typically 20 to 30% too narrow, by our tests."], "caution": "Some of these results are doubtful; see the notes after them.", "structure": {"cell": {"a": 16.235, "b": 3.67, "c": 9.63, "beta": 107.04}, "sites": [["Si", "4i", 0.0665, 0, 0.0901], ["Si", "4i", 0.2629, 0, 0.7063], ["Si", "4i", 0.368, 0, 0.5853], ["As", "4i", 0.0383, 0, 0.322], ["As", "4i", 0.3342, 0, 0.3282], ["As", "4i", 0.3496, 0, 0.9524]], "relaxed_in": "r²SCAN+rVV10", "starting_structure": "a calculated one from the Open Quantum Materials Database"}, "values": {"host_band_gap_eV": 1.52, "stable_charges": [0, -1], "transition_levels": [{"charges": "0/-1", "above_valence_band_eV": 0.08, "below_conduction_band_eV": 1.44, "kind": "shallow acceptor"}], "formation_energy_with_fermi_level_at_valence_band_top_eV": {"0": 1.57, "-1": 1.65}, "formation_energy_with_fermi_level_in_mid_gap_eV": 0.89, "growth_for_these_energies": {"favours_the_defect": "most", "chemical_potentials_from_elements_at_0_K_eV": {"Sn": 0.0, "As": -0.23}, "in_equilibrium_with": ["elemental Si", "elemental Sn"]}}, "ground_state": {"method": "r²SCAN+rVV10", "program": "our DFT code", "energy_above_hull_meV_per_atom": 0, "magnetic_order": "none"}, "notes_on_the_results": {"notes": ["Aligned by the mean electrostatic potential, HSE06's valence-band top lies 0.18 eV below r²SCAN+rVV10's, and its conduction-band bottom 0.20 eV above r²SCAN+rVV10's, whose gap is 1.15 eV with the supercell's settings. Unless it is said below, a deep level stays put while those edges move, so its depth changes by that edge's shift.", "The level (0/−1) is shallow: no deeper state of its hole was found by a search that began in PBEsol, and a hydrogen-like model with a calculated band mass of 0.6 free-electron masses binds it by roughly 0.083 eV.", "At a charge of −1, it has 3 Si at 2.60 to 2.66 Å, where As had 3 Si at 2.39 Å, and lies 0.5 Å off the site.", "With the Fermi level at the valence-band top, the formation energy is 1.88 eV at a charge of +1. By these runs that charge is never stable, and in a larger cell the defect may not keep it."]}, "run_times": {"this_property": ["Our DFT code, r²SCAN single point, 2 runs (12 atoms): 6 s (36 k-points) and 26 s (144 k-points) on 4 vCPUs (Intel Xeon).", "Our DFT code, r²SCAN single point with band energies, 5 runs (12 atoms): from 7 s (36 k-points, bands at 15 k-points) to 22 s (36 k-points, bands at 90 k-points) on 4 vCPUs, summing to 61 s.", "Our DFT code, HSE06 single point with band energies (12 atoms, 60 k-points, bands at 4 k-points): 1.9 min on 16 vCPUs (AMD EPYC).", "Our DFT code, r²SCAN DFPT Γ-point phonons, permittivity and Born charges with their ground state (12 atoms, 96 k-points, further k-points of its own for the field's response): 77 s on 16 vCPUs (AMD EPYC).", "pydefect, finite-size charge corrections, 9 runs: 2 to 3 s each on 4 vCPUs (AMD EPYC), summing to 19 s.", "Its runs, timed or not, include those on the perfect crystal, and any on an element, but not those behind its hull of competing phases."]}}